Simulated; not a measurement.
{"step": "N2H4* + F* → NH2NH* + HF*", "face": "Mo(110)", "about": "Part of a network of reactions for the thermal atomic layer deposition of Mo on itself. The slab was cut from the crystal at rev-vdW-DF2's lattice (a = 3.149 Å), and is 6.7 Å thick, with its lowest 50% of atoms held. In rev-vdW-DF2's tests of this slab with Cl, CO and an adatom, a finer k-mesh than the energies' moved an energy of adsorption by up to 0.03 eV (1.5%), a wider cell (where the site was the same) by 0.02 eV (0.8%), and more held layers by 0.02 eV (0.9%), where the percentages are of those energies' mean size. ", "method": "Plane-wave PAW DFT in our DFT code. rev-vdW-DF2 made the structures and vibrations, from starts that learned potentials proposed, and r²SCAN+rVV10, optB88-vdW and RPBE are single points on those structures. optB88-vdW is close kin to rev-vdW-DF2, so their agreement shows little, and RPBE has no dispersion, so it binds large fragments too weakly. A star marks what is adsorbed. Each fragment is alone in its cell on a clean face, where a film that grows is crowded and rough. Energies are electronic, with no zero-point energy unless they say so. The slab is Mo64, with its lowest 32 atoms held, in a cell of 1.12 nm² by 22.5 Å, with a dipole correction. Its k-mesh is 2×2 shifted for structures and 3×3 for energies, which are extrapolated from a Gaussian smearing of 0.2 eV. Each energy had a search for lower electronic states. rev-vdW-DF2's also tested for a magnet, and the other methods have spin only where it found one. Wavenumbers are with the slab held still, so by the reduced mass the stretch of a bond to one of its atoms is too low, by up to about half where that atom is much the lighter. Reactants and products are each at their lowest found, and apart, from runs that aren't among those timed here. Atoms count as bonded within 1.22 times the sum of their covalent radii plus 0.1 Å, and hollows of different stacking aren't told apart.", "search": "The learned potential PET-MAD began 18 scans and 40 guesses with the bonds half made, and refined the lowest, which it also tried at 24 other places. Another learned potential climbed from 32 copies of the lowest tops. DFT tried 3 of the lowest paths, and a lower one may exist. Moves between sites and conformers are taken to be faster than the step. One calculator jumped between all these structures, which is the likely cause of any warning on its trajectory's energy.", "known_errors": ["Against 15 barriers of small molecules on Ru, Rh, Ir and NiAl, derived from measurements (three are those of functionals that match molecular beams, one of them RPBE), the mean absolute error was 0.41 eV (46% of the mean size) in rev-vdW-DF2, 0.50 (55%) in r²SCAN+rVV10, 0.35 (39%) in optB88-vdW and 0.16 (18%) in RPBE. On average rev-vdW-DF2 put the 7 from the gas 0.56 eV (77%) too low, the 5 splittings on the surface 0.29 eV (31%) too low and the 3 recombinations 0.28 eV (22%) too high. In rev-vdW-DF2, 29 differences between them of over 0.2 eV (0.87 on average) were 58% off, and 86% had the right sign. So rev-vdW-DF2 missed our pass mark (0.2 eV and 25%, with differences under 50% off and 85% right in sign). RPBE met it. Trends between faces are barely tested. No measured case had a halogen, a precursor or a large ligand, or was on Mo or a silicide.", "A random 162 steps were searched again on PET-MAD alone, about three times as hard and from another seed. In rev-vdW-DF2 its top was over 0.1 eV lower (about 14% of a typical barrier) in 24, and that much higher in 11. Only 10 of the lower ones were converged saddles that lead to the products, and those were at most 0.5 eV lower.", "As a test of the program alone, VASP made r²SCAN+rVV10 single points on the same structures for 1099 steps of smaller fragments without spin. Its barriers differed from our DFT code's by a mean 0.004 eV (0.6% of their mean size), and by at most 0.03."], "outcome": "The top is a saddle that was converged on DFT's forces, with a negative curvature along its mode. DFT relaxations from its two sides gave the structures before and after it. Those could stop at 0.05 eV/Å, so either may be a shelf and no true minimum.", "top_above_the_reactants_eV": {"rev-vdW-DF2": 0.77, "r²SCAN+rVV10": 0.85, "optB88-vdW": 0.81, "RPBE": 0.8, "range": "0.08 eV, 10% of their mean size (0.08 eV without RPBE)"}, "reaction_energy_eV": {"rev-vdW-DF2": 0.43, "r²SCAN+rVV10": 0.54, "optB88-vdW": 0.49, "RPBE": 0.34, "range": "0.20 eV, 44% of their mean size (0.11 eV without RPBE)", "signs": "agree"}, "rates": {"about": "By transition-state theory, at kT/h over the highest in free energy of the top and the two sides, with no tunnelling, diffusion or count of equivalent paths. Where two fragments meet, a constant is per site, and is to be multiplied by both coverages. The adsorbate's atoms vibrate harmonically on a rigid slab, with imaginary modes and those under 50 cm⁻¹ raised to that, which understates the entropy of what is loosely bound.", "°C": [200, 300, 400], "forward": {"rev-vdW-DF2_zero_point_change_to_the_top_eV": -0.11, "rev-vdW-DF2_prefactor_over_the_top_at_300_°C_per_s": "2.2e+12", "log10_rate_constant_per_s": {"rev-vdW-DF2": [5.3, 6.5, 7.4], "r²SCAN+rVV10": [4.5, 5.8, 6.8], "optB88-vdW": [4.8, 6.1, 7.0], "RPBE": [5.0, 6.3, 7.2], "range": [0.8, 0.7, 0.6], "range_without_RPBE": [0.8, 0.7, 0.6]}}, "backward": {"rev-vdW-DF2_zero_point_change_to_the_top_eV": -0.01, "rev-vdW-DF2_prefactor_over_the_top_at_300_°C_per_s": "3.7e+11", "log10_rate_constant_per_s": {"rev-vdW-DF2": [8.1, 8.6, 9.0], "r²SCAN+rVV10": [8.4, 8.9, 9.3], "optB88-vdW": [8.2, 8.8, 9.1], "RPBE": [6.8, 7.6, 8.1], "range": [1.6, 1.3, 1.2], "range_without_RPBE": [0.3, 0.3, 0.3]}}}, "in_rev-vdW-DF2": {"apart": {"N2H4*": "N to 1 Mo (×2)", "F*": "F to 3 Mo", "HF*": "F to 1 Mo", "NH2NH*": "N to 2 Mo; N to 1 Mo"}, "along_the_path": {"before": {"eV_against_the_top_on_the_structures_mesh": -0.95, "parting_N1–H3_Å": 1.03, "forming_H3–F7_Å": 2.28, "bonded": "N to 1 Mo (×2); F to 2 Mo"}, "top": {"eV_against_the_top_on_the_structures_mesh": 0.0, "parting_N1–H3_Å": 1.47, "forming_H3–F7_Å": 1.08, "bonded": "N to 2 Mo; N to 1 Mo; F to 1 Mo"}, "after": {"eV_against_the_top_on_the_structures_mesh": -0.53, "parting_N1–H3_Å": 3.2, "forming_H3–F7_Å": 0.97, "bonded": "N to 2 Mo; N to 1 Mo"}}, "at_the_top": {"bonds_to_the_slab_Å": {"N1–Mo(s)": [2.29, 2.41], "N4–Mo(s)": [2.26], "F7–Mo(s)": [2.35]}, "own_bonds_Å": {"N1–H2": 1.03, "N1–N4": 1.48, "N4–H5": 1.03, "N4–H6": 1.03, "H3–F7": 1.08}, "bader_charge_e": -0.65, "bader_charges_e": {"N1": -0.87, "H2": 0.36, "H3": 0.6, "N4": -0.75, "H5": 0.38, "H6": 0.39, "F7": -0.74}, "work_function_eV": {"clean": 4.84, "with_it": 4.13}, "d_band_centre_of_the_bonded_atoms_when_clean_eV": -0.21, "largest_move_of_a_slab_atom_Å": 0.15, "wavenumbers_cm-1": "260i 108 137 191 273 279 348 414 583 724 830 1056 1083 1218 1270 1292 1436 1587 3246 3269 3341", "structure_Å": "N1 0.00 0.00 1.87; H2 -0.22 0.62 2.67; H3 1.33 -0.55 2.15; N4 -0.55 -1.35 2.12; H5 -1.52 -1.26 2.44; H6 0.01 -1.86 2.81; F7 2.10 -1.29 2.32; Mo(s) -1.28 0.62 0.07; Mo(s) 1.42 0.55 0.00; Mo(s) -0.37 -2.12 -0.01; Mo(s) 2.42 -2.04 0.12"}}, "notes_on_the_results": {"doubts": ["The minimum just before the top, with the reactants side by side, lies 0.13 eV below them apart, so the barrier from there is that much higher."]}, "run_times": ["a search for a fragment's poses with the learned potential PET-MAD (70 atoms): 176 s on 16 vCPUs (AMD EPYC).", "a search for a step's saddles with the learned potential PET-MAD (71 atoms): 1,459 s on 16 vCPUs (AMD EPYC).", "rev-vdW-DF2 search for a saddle and its ends in our DFT code, with the learned potential PET-MAD choosing the steps (71 atoms): 790 s on 16 vCPUs (AMD EPYC).", "rev-vdW-DF2 relaxation of a slab in our DFT code (64 atoms): 29 s on 16 vCPUs (AMD EPYC).", "rev-vdW-DF2 single point on a slab in our DFT code, with a search for lower electronic states, 3 runs (64 to 71 atoms): 19 to 344 s each on 16 vCPUs (AMD EPYC).", "r²SCAN+rVV10 single point on a slab in our DFT code, with a search for lower electronic states, 2 runs (64 to 71 atoms): 123 to 172 s each on 16 vCPUs (AMD EPYC).", "optB88-vdW single point on a slab in our DFT code, with a search for lower electronic states, 2 runs (64 to 71 atoms): 37 to 49 s each on 16 vCPUs (AMD EPYC).", "RPBE single point on a slab in our DFT code, with a search for lower electronic states, 2 runs (64 to 71 atoms): 32 to 55 s each on 16 vCPUs (AMD EPYC).", "searches for saddles and their ends with a learned potential, and not DFT (71 atoms): 42 s on one shared H100.", "rev-vdW-DF2 force constants of an adsorbate by finite differences in our DFT code, 2 runs (71 atoms): 346 to 417 s each on 16 vCPUs (AMD EPYC)."]}